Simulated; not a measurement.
{"material": "amorphous Si₈₆Zr₁₄ oxynitride with 56% N", "nominal_atomic_percent": {"N": 34.15, "O": 26.83, "Si": 33.56, "Zr": 5.46}, "how_its_cells_were_made": "The learned potential PET-MAD-S 1.6 cooled 6 melts of about 100 atoms (starting temperature 3500 to 4200 K) at 78 to 92 K/ps, with its pressure corrected to DFT's, to 45% of their starting temperature, and then to 300 K in a few ps. VASP, in r²SCAN+rVV10 without spin, then relaxed each glass's atoms and volume at 0 K. Springs kept the hot anions from pairing. So fast a quench leaves more disorder than a real glass has, and the composition may really crystallise or unmix.", "cell": "Number 4 of 6. One cell's values scatter about the glass's.", "atoms_in_the_cell": {"N": 34, "O": 27, "Si": 33, "Zr": 6}, "structure": {"method": "A learned potential's quench, last relaxed in r²SCAN+rVV10 by our DFT code.", "cubic_cell_side_angstrom": 10.713, "positions_angstrom": {"N": [[2.61, 9.47, 2.37], [4.86, 6.71, 9.93], [7.03, 0.27, 7.42], [5.3, 8.86, 8.47], [6.19, 9.3, 5.35], [6.72, 4.81, 9.97], [0.5, 8.63, 7.97], [3.97, 8.94, 0.42], [4.12, 0.53, 4.47], [0.33, 5.82, 3.04], [8.36, 5.84, 1.46], [6.24, 6.22, 6.48], [9.25, 9.21, 9.3], [5.62, 5.53, 1.87], [8.29, 2.68, 8.72], [2.48, 9.78, 6.16], [0.29, 3.17, 4.64], [4.81, 3.05, 3.09], [6.67, 1.22, 4.16], [0.0, 2.6, 10.0], [4.72, 0.73, 1.72], [8.48, 2.29, 5.94], [2.94, 5.15, 2.89], [9.54, 5.05, 5.28], [10.59, 8.84, 2.96], [1.87, 5.23, 5.41], [2.44, 2.01, 5.99], [0.86, 8.97, 0.23], [10.38, 0.52, 1.02], [10.63, 3.55, 7.37], [3.96, 4.22, 0.5], [1.22, 4.35, 0.85], [9.55, 4.75, 9.96], [7.48, 6.74, 3.82]], "O": [[4.37, 0.56, 7.39], [0.78, 0.48, 4.43], [9.16, 1.33, 3.27], [0.93, 0.26, 9.27], [9.41, 6.57, 7.67], [2.81, 7.36, 7.4], [6.16, 2.57, 0.07], [2.36, 2.06, 3.15], [8.63, 10.42, 5.25], [9.0, 8.68, 1.15], [6.06, 2.69, 8.02], [6.63, 8.86, 0.16], [2.42, 3.78, 9.01], [4.13, 4.81, 7.16], [8.39, 8.51, 6.78], [2.26, 1.91, 0.24], [4.67, 5.45, 4.67], [7.29, 3.96, 3.36], [0.86, 7.91, 5.48], [7.58, 0.84, 1.17], [5.97, 3.46, 5.55], [8.04, 7.06, 9.84], [5.66, 0.34, 9.85], [9.32, 3.06, 1.45], [3.46, 7.49, 4.32], [2.11, 6.91, 1.13], [5.37, 9.32, 3.01]], "Si": [[9.81, 3.41, 5.89], [4.3, 4.42, 2.2], [9.05, 1.46, 1.67], [10.47, 9.55, 1.45], [8.34, 1.16, 4.62], [5.52, 10.56, 8.28], [9.58, 8.14, 7.96], [7.18, 5.43, 2.61], [2.35, 8.5, 0.96], [3.91, 1.6, 3.07], [1.72, 8.42, 6.79], [6.03, 1.06, 0.57], [6.79, 3.21, 9.42], [5.64, 10.52, 4.26], [7.53, 9.82, 6.28], [0.79, 1.26, 10.54], [5.27, 5.33, 0.11], [4.18, 9.82, 1.87], [1.61, 5.59, 1.93], [0.29, 9.49, 9.41], [2.48, 3.54, 10.61], [10.37, 3.81, 0.43], [7.48, 1.95, 7.39], [8.18, 8.54, 10.45], [3.32, 0.51, 6.13], [5.31, 4.83, 6.07], [5.22, 8.38, 10.13], [0.41, 4.93, 4.51], [6.21, 2.92, 4.02], [1.44, 1.93, 4.54], [9.82, 3.41, 8.83], [8.19, 5.58, 10.48], [3.05, 5.89, 4.41]], "Zr": [[9.43, 7.15, 2.78], [2.07, 3.77, 7.04], [5.58, 7.55, 4.35], [4.63, 6.91, 7.9], [8.27, 6.4, 6.05], [1.55, 9.38, 4.2]]}}, "density": {"method": "The volume that VASP's r²SCAN+rVV10 gave after the learned potential's quench.", "known_error": "It was 4% from the measured density (root mean square) in 45 oxide glasses and dense films.", "g_per_cm3": 3.22}, "thermal_conductivity": {"method": "Calculated by the harmonic theory of Allen and Feldman, in r²SCAN+rVV10 without spin, by our plane-wave PAW DFT code. That relaxed the cell's atoms again at its volume, to 0.003 eV/Å, and found its force constants by perturbation theory, at 500 eV and Γ. They were interpolated to 4×4×4 wavevectors, with the long-ranged forces of the Born charges. A mode's diffusivity sums its couplings to the others by the heat flux, and we gave that sum's delta function a Gaussian's standard deviation of 1.6 meV, which is four spacings of the lower half of the modes. The modes have Bose–Einstein statistics, and the structure is frozen at every temperature. Anharmonicity, the long free paths of sound waves, any electrons' heat and a film's interfaces are left out.", "known_error": "It usually reads low, and it failed its check on films. For about 55 bulk oxide glasses at room temperature, it gave a median 0.8 of the measured value, and 0.65 to 1.1 for eight in ten. About a quarter of those were measured as diffusivities, which we multiplied by our own heat capacities. For 19 oxide and nitride films the median was 0.8 too, but that range was 0.5 to 1.6, and it predicted the changes between one laboratory's films no better than assuming none. In–Zn and In–Ga–Zn oxides read 0.45 to 0.75, and no oxide of Hf or Zr could be checked. Other temperatures are nearly unchecked, and the cold values can be much lower still, as Si₃N₄'s was at 100 K.", "cautions": ["Some of these results are doubtful; see the notes after them."], "at_300_k_w_per_m_k": 1.04, "along_x_y_and_z_at_300_k_w_per_m_k": [1.07, 0.978, 1.06], "by_temperature_w_per_m_k": {"100 K": 0.439, "150 K": 0.657, "200 K": 0.82, "250 K": 0.943, "300 K": 1.04, "400 K": 1.17, "500 K": 1.25, "600 K": 1.3}, "notes_on_the_results": {"cautions": ["In this cell, halving or doubling the Gaussian changes the value at 100 K by 11%."]}}, "dielectric_response": {"method": "Perturbation theory in r²SCAN+rVV10 by our DFT code, on a shifted 2×2×2 mesh, with the ions' part from the harmonic modes at Γ. One soft mode can dominate that part in a cell.", "known_error": "These weren't themselves checked against measurements. In 356 oxide cells both constants were a median 2% above those of a method in VASP, whose static constant erred by about 25% against measured oxides. That one was 1.6 to 1.8 times too high for five of nine films with much La or Zr, and only 0.4 to 0.6 of the four highest measured constants, those of Nb₂O₅, SrTa₂O₆, LaLuO₃ and a bismuth borate.", "electronic_dielectric_constant": 3.69, "static_dielectric_constant": 8.02, "mean_born_charges_e": {"N": -2.44, "O": -1.99, "Si": 3.32, "Zr": 4.51}}, "run_times": ["r²SCAN+rVV10 relaxation, perturbation theory with a field and Allen–Feldman sums in our DFT code (100 atoms): 378 s on 16 vCPUs (AMD EPYC)."]}